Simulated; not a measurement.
{"formula": "Tl2ReCl5F", "space_group": "I4mm", "property": "relaxed structure and formation energy", "method": {"name": "r²SCAN+rVV10", "program": "our DFT code"}, "notes": ["A learned potential took the relaxation's first steps, and DFT finished it. No distortion of lower symmetry was looked for, except any that an order of spins or orbitals brings, so the crystal may be unstable against one.", "The values with spin–orbit coupling rest on a further run, with no atom moved and the spins started along c. All the others leave it out. In our tests on six compounds, our DFT code and VASP differed by 0.01 eV per atom on average in the coupling's effect on the formation energy.", "The hull is built from a list of measured and predicted phases of these elements, in the same method. Most of those were relaxed by a learned potential and then loosely by DFT, which in a few left the potential's cell as it was.", "In our tests the cohesive energies of 22 transition metals missed by 0.4 eV per atom on average, and a compound carries its elements' errors in proportion.", "Without spin–orbit coupling, which lowers free atoms of Tl, Pb, Bi and Po, the cohesive energy is too high.", "A label such as Cl1 counts that element's sites, in the structure's order.", "The formation energy is relative to hcp Tl, hcp Re, Cl₂ molecules and F₂ molecules.", "Our list of phases has no other structure of this formula, so none was compared.", "Its gap is called direct or indirect in the zone of the magnetic cell, which is twice as large as the crystal's primitive cell and folds its bands.", "Without a U, the gap in r²SCAN+rVV10 of a compound with moments on an open d shell can be several times too narrow.", "With spin–orbit coupling a gap in r²SCAN+rVV10 is usually too narrow, so it needn't be nearer the real one than the gap without.", "The magnetic orders were compared without spin–orbit coupling, which is strong on Re, and can change which is lowest.", "r²SCAN+rVV10 can choose the wrong magnetic order, or give one to a crystal that really has none."], "values": {"formation_energy_eV_per_atom": -1.322, "energy_above_hull_meV_per_atom": 20, "cohesive_energy_eV_per_atom": 3.56, "band_gap_eV": 1.68, "gap_is_direct": false, "least_direct_gap_eV": 1.87, "density_g_per_cm3": 5.89, "volume_Å3_per_atom": 24.78, "magnetic_order": "antiferromagnetic", "kind_of_order_is_decided_in_this_method": true, "net_moment_μB_per_formula_unit": 0.0, "formation_energy_with_spin_orbit_eV_per_atom": -1.272, "band_gap_with_spin_orbit_eV": 1.53, "dimensions_of_bonding": 3, "is_polar": true, "nearest_neighbours_Å": {"Re–F": 1.95, "Re–Cl": 2.34, "Tl–Cl": 3.37}, "neighbours": {"Tl": "10 Cl (4 at 3.37, 4 at 3.41 and 2 at 3.43 Å)", "Re": "1 F at 1.95 Å and 5 Cl (1 at 2.34 and 4 at 2.36 Å) [ReFCl₅ octahedron]", "Cl1": "1 Re at 2.34 Å and 4 Tl at 3.43 Å", "Cl2": "1 Re at 2.36 Å and 4 Tl (2 at 3.37 and 2 at 3.41 Å)", "F": "1 Re at 1.95 Å"}, "shortest_distances_of_other_pairs_Å": {"Tl–F": 3.45}, "lowest_mixture_of_other_formulas": [{"formula": "Tl2ReCl6", "space_group": "Fm-3m", "share_of_atoms": 0.833, "formation_energy_eV_per_atom": -1.159, "structure_is_from": "Alexandria"}, {"formula": "Tl2ReF6", "space_group": "P-3m1", "share_of_atoms": 0.167, "formation_energy_eV_per_atom": -2.253, "structure_is_from": "OQMD"}], "energy_above_that_mixture_meV_per_atom": 20}, "structure": {"cell": {"a": 6.859, "c": 9.48}, "sites": [["Tl", "4b", 0, 0.5, 0], ["Re", "2a", 0, 0, 0.2486], ["Cl", "2a", 0, 0, 0.4957], ["Cl", "8c", 0.243, 0.243, 0.2472], ["F", "2a", 0, 0, 0.0429]], "relaxed_in": "r²SCAN+rVV10", "before_relaxation": {"source": "a calculated one from the Alexandria database", "space_group": "I4mm", "cell": {"a": 7.135, "c": 9.797}, "sites": [["Tl", "4b", 0, 0.5, 0], ["Re", "2a", 0, 0, 0.2458], ["Cl", "2a", 0, 0, 0.4867], ["Cl", "8c", 0.2355, 0.2355, 0.2428], ["F", "2a", 0, 0, 0.044]]}}, "notes_on_the_results": {"notes": ["Through its 10 Cl, Tl shares faces with 6 Tl and 2 Re, edges with 2 Re, and corners with 10 Tl. Through its 5 Cl and 1 F, Re shares faces with 4 Tl, and edges with 4 Tl."], "on_the_method": {"known_error": "On compounds with a large volume per atom in our tests, it missed measured formation enthalpies by 0.06 eV per atom and volumes by 1.7% on average. Its competing phases and elements may have used any of our builds. Put on one zero, their energies agreed within 0.13 meV per atom in nine of ten, but about one magnetic run in fifty ended in another state."}}, "run_times": {"relaxation_and_ground_state": ["The learned potential PET-MAD, first guess at the structure, which DFT may not use (9 atoms): 10 s on 4 vCPUs (AMD EPYC).", "Our DFT code, r²SCAN+rVV10 single point, 7 runs: from 10 s (9 atoms, 75 k-points, light settings) to 35 s (18 atoms, 32 k-points, spin-polarised, light settings) on 4 vCPUs (Intel Xeon), summing to 2.5 min.", "Our DFT code, r²SCAN+rVV10 single point (18 atoms, 32 k-points, spin-polarised, light settings): 14 s on 16 vCPUs (Intel Xeon).", "Our DFT code, r²SCAN+rVV10 relaxation, 3 runs (spin-polarised): from 11 s (9 atoms, 75 k-points, 7 steps) to 35 s (18 atoms, 96 k-points, 4 steps) on 16 vCPUs (Intel Xeon), summing to 57 s.", "Our DFT code, r²SCAN+rVV10 single point with band energies, 4 runs (18 atoms, spin-polarised): from 12 s (16 k-points, bands at 13 k-points) to 75 s (96 k-points, bands at 21 k-points) on 16 vCPUs (Intel Xeon), summing to 2.8 min.", "Our DFT code, r²SCAN+rVV10+SOC single point with band energies, 2 runs (18 atoms, 16 k-points): 36 s (with a search for the band edges over many further k-points) and 38 s (bands at 13 k-points) on 16 vCPUs (Intel Xeon).", "Together these used 93 vCPU-minutes."]}}